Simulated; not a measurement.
{"formula": "Cs2ReO2Cl4", "space_group": "I4/mmm", "property": "relaxed structure and formation energy", "method": {"name": "r²SCAN+rVV10", "program": "dft"}, "notes": ["A learned potential took the relaxation's first steps, and DFT finished it. No distortion of lower symmetry was looked for, except any that an order of spins or orbitals brings, so the crystal may be unstable against one.", "The values with spin–orbit coupling rest on a further run, with no atom moved and the spins started along c. All the others leave it out.", "The hull is built from a list of measured and predicted phases of these elements, in the same method. Most of those were relaxed by a learned potential and then loosely by DFT, which in a few left the potential's cell as it was.", "In our tests the cohesive energies of 22 transition metals missed by 0.4 eV per atom on average, and a compound carries its elements' errors in proportion.", "The formation energy is relative to bcc Cs, hcp Re, O₂ molecules and Cl₂ molecules.", "Our list of phases has no other structure of this formula, so none was compared.", "Its gap is called direct or indirect in the zone of the magnetic cell, which is twice as large as the crystal's primitive cell and folds its bands.", "Without a U, the gap in r²SCAN+rVV10 of a compound with moments on an open d shell can be several times too narrow.", "The magnetic orders were compared without spin–orbit coupling, which is strong on Re, and can change which is lowest.", "r²SCAN+rVV10 can choose the wrong magnetic order, or give one to a crystal that really has none."], "values": {"formation_energy_eV_per_atom": -1.757, "energy_above_hull_meV_per_atom": 91, "cohesive_energy_eV_per_atom": 4.04, "band_gap_eV": 1.4, "gap_is_direct": false, "least_direct_gap_eV": 1.49, "density_g_per_cm3": 4.27, "volume_Å3_per_atom": 27.01, "magnetic_order": "antiferromagnetic", "kind_of_order_is_decided_in_this_method": true, "net_moment_μB_per_formula_unit": 0.0, "formation_energy_with_spin_orbit_eV_per_atom": -1.751, "band_gap_with_spin_orbit_eV": 1.35, "dimensions_of_bonding": 3, "is_polar": false, "nearest_neighbours_Å": {"Re–O": 1.77, "Re–Cl": 2.39, "Cs–O": 3.53}, "neighbours": {"Cs": "4 O at 3.53 Å and 8 Cl at 3.54 Å [distorted CsO₄Cl₈ cuboctahedron]", "Re": "2 O at 1.77 Å (180° apart) and 4 Cl at 2.39 Å [ReO₂Cl₄ octahedron]", "O": "1 Re at 1.77 Å and 4 Cs at 3.53 Å", "Cl": "1 Re at 2.39 Å and 4 Cs at 3.54 Å"}, "lowest_mixture_of_other_formulas": [{"formula": "Cs2ReO3Cl3", "space_group": "Pnma", "share_of_atoms": 0.667, "formation_energy_eV_per_atom": -1.913, "structure_is_from": "the Materials Project"}, {"formula": "Cs2ReCl6", "space_group": "Fm-3m", "share_of_atoms": 0.333, "formation_energy_eV_per_atom": -1.718, "structure_is_from": "the Materials Project"}], "energy_above_that_mixture_meV_per_atom": 91}, "structure": {"cell": {"a": 6.87, "c": 10.301}, "sites": [["Cs", "4d", 0, 0.5, 0.25], ["Re", "2a", 0, 0, 0], ["O", "4e", 0, 0, 0.1716], ["Cl", "8h", 0.2459, 0.2459, 0]], "relaxed_in": "r²SCAN+rVV10", "before_relaxation": {"source": "a calculated one from the Alexandria database", "space_group": "I4/mmm", "cell": {"a": 7.18, "c": 10.612}, "sites": [["Cs", "4d", 0, 0.5, 0.25], ["Re", "2a", 0, 0, 0], ["O", "4e", 0, 0, 0.1688], ["Cl", "8h", 0.2375, 0.2375, 0]]}}, "notes_on_the_results": {"on_the_method": {"known_error": "On compounds with a large volume per atom in our tests, it missed measured formation enthalpies by 0.06 eV per atom and volumes by 1.7% on average. Its competing phases and elements may have used any of our builds. Put on one zero, their energies agreed within 0.13 meV per atom in nine of ten, but about one magnetic run in fifty ended in another state."}}, "run_times": {"relaxation_and_ground_state": ["The learned potential PET-MAD, first guess at the structure, which DFT may not use (9 atoms): 14 s on 4 vCPUs (AMD EPYC).", "r²SCAN+rVV10 single point, 8 runs: from 9 s (9 atoms, 75 k-points, light settings) to 24 s (9 atoms, 6×6×6 k-mesh, spin-polarised) on 4 vCPUs (Intel Xeon), summing to 2.4 min.", "r²SCAN+rVV10 single point, 3 runs (18 atoms, spin-polarised): from 9 s (32 k-points, light settings) to 21 s (108 k-points) on 16 vCPUs (Intel Xeon), summing to 41 s.", "r²SCAN+rVV10 relaxation, 2 runs (9 atoms, 75 k-points, spin-polarised): 11 s (6 steps) and 11 s (2 steps) on 16 vCPUs (Intel Xeon).", "r²SCAN+rVV10 single point with band energies, 4 runs (18 atoms, spin-polarised): from 12 s (16 k-points, bands at 10 k-points) to 29 s (108 k-points, bands at 46 k-points) on 16 vCPUs (Intel Xeon), summing to 83 s.", "r²SCAN+rVV10+SOC single point with band energies (18 atoms, 16 k-points, bands at 10 k-points): 31 s on 16 vCPUs (Intel Xeon).", "Together these used 58 vCPU-minutes."]}}